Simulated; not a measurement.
{"formula": "Sr2Pd6InP", "space_group": "Pmmn", "property": "plasma frequency and Fermi velocity", "method": {"name": "r²SCAN", "program": "The DFT code and BoltzTraP2 26.3.1", "known_error": "In our tests on 28 metals, its plasma frequencies missed the measured ones by 13% in the median and were mostly too high, most of all in the magnets Fe and FeSn, at 1.7 and 2.6 times the measured."}, "notes": ["BoltzTraP2 interpolated the bands from 612 irreducible k-points. The sums over the Fermi surface are at 300 K, without spin–orbit coupling. The plasma frequency is Drude's, unscreened. All electrons are taken to have one mean free path λ, which isn't calculated. Correlations that make electrons heavier are left out."], "structure": {"origin_choice": 2, "cell": {"a": 5.758, "b": 8.89, "c": 8.147}, "sites": [["Sr", "4e", 0.25, 0.5178, 0.2227], ["Pd", "4e", 0.25, 0.5035, 0.6076], ["Pd", "4f", 0.002, 0.25, 0.0639], ["Pd", "4f", 0.0138, 0.25, 0.4987], ["In", "2a", 0.25, 0.25, 0.7904], ["P", "2b", 0.25, 0.75, 0.7176]], "relaxed_in": "r²SCAN", "starting_structure": "a calculated one from the Alexandria database"}, "values": {"plasma_frequency_eV": 2.5, "rms_fermi_velocity_1e5_m_per_s": 3.53, "resistivity_times_mean_free_path_1e-16_ohm_m2": 30.4, "lowest_plasma_frequency_eV": 2.42, "highest_plasma_frequency_eV": 2.61, "resistivity_times_mean_free_path_along_best_axis_1e-16_ohm_m2": 30.2, "resistivity_times_mean_free_path_along_worst_axis_1e-16_ohm_m2": 30.6}, "ground_state": {"method": "r²SCAN", "program": "dft", "energy_above_hull_meV_per_atom": 69, "magnetic_order": "none"}, "notes_on_the_results": {"notes": ["The plasma frequency is 2.61 eV along a, 2.45 along c and 2.42 along b, with a root mean square of 2.50. On their own k-mesh, these sums have 0.40 states per eV and atom at the Fermi level.", "The resistivity times λ is 30.2 × 10⁻¹⁶ Ω m² along a, 30.3 along c and 30.6 along b, with a harmonic mean of 30.4."]}, "run_times": {"this_property": ["r²SCAN single point with band energies, 7 runs (20 atoms, 120 k-points): from 34 s (bands at 45 k-points) to 2.7 min (bands at 320 k-points) on 16 vCPUs, summing to 8.2 min.", "BoltzTraP2, band interpolation and Boltzmann transport, 4 runs (20 atoms, 7 bands): from 3 s (45 irreducible k-points) to 4 s (612 irreducible k-points) on 4 vCPUs, summing to 14 s.", "Together these used 2.2 vCPU-hours."]}}